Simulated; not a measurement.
{"formula": "C12H22N2O3S", "space_group": "Pc", "property": "electric field gradients and quadrupole couplings", "method": {"name": "r²SCAN+rVV10", "program": "dft", "known_error": "In our tests on 74 crystals, 83 quadrupole couplings of various elements lay typically 10% from the measured ones, and within 25% four times in five, though small ones can be far off."}, "notes": ["The gradients are for atoms at rest. Vzz is the tensor's principal value of largest size. A coupling is the size of eQVzz/h, for the isotope's tabulated quadrupole moment Q (Stone, IAEA, INDC(NDS)-0833, 2021). A site's number counts its element's sites in the structure's order.", "Our tests had no ²H, and no ¹⁴N in a molecule. Where water or a CH₃, NH₃ or NH₄ group turns, a measured coupling is an average, and can be far smaller.", "The remaining notes are on the crystal's structure and ground state.", "In a crystal of molecules, the gap in r²SCAN+rVV10 was typically 35 to 45% narrower than by G₀W₀ in our tests."], "caution": "Some of these results are doubtful; see the notes after them.", "values": {"sites": {"C1": {"Vzz_1e21_V_per_m2": 3.04, "asymmetry": 0.14}, "C2": {"Vzz_1e21_V_per_m2": 3.15, "asymmetry": 0.13}, "C3": {"Vzz_1e21_V_per_m2": -1.54, "asymmetry": 0.39}, "C4": {"Vzz_1e21_V_per_m2": 0.7, "asymmetry": 0.53}, "C5": {"Vzz_1e21_V_per_m2": 0.8, "asymmetry": 0.84}, "C6": {"Vzz_1e21_V_per_m2": 3.84, "asymmetry": 0.14}, "C7": {"Vzz_1e21_V_per_m2": 3.7, "asymmetry": 0.12}, "C8": {"Vzz_1e21_V_per_m2": 0.87, "asymmetry": 0.67}, "C9": {"Vzz_1e21_V_per_m2": 3.07, "asymmetry": 0.83}, "C10": {"Vzz_1e21_V_per_m2": 1.83, "asymmetry": 0.32}, "C11": {"Vzz_1e21_V_per_m2": 0.74, "asymmetry": 0.46}, "C12": {"Vzz_1e21_V_per_m2": 1.58, "asymmetry": 0.35}, "H1": {"Vzz_1e21_V_per_m2": 2.86, "asymmetry": 0.06, "isotope": "2H", "quadrupole_coupling_size_MHz": 0.198, "highest_NQR_line_MHz": 0.152}, "H2": {"Vzz_1e21_V_per_m2": 2.84, "asymmetry": 0.03, "isotope": "2H", "quadrupole_coupling_size_MHz": 0.196, "highest_NQR_line_MHz": 0.148}, "H3": {"Vzz_1e21_V_per_m2": 2.83, "asymmetry": 0.04, "isotope": "2H", "quadrupole_coupling_size_MHz": 0.195, "highest_NQR_line_MHz": 0.149}, "H4": {"Vzz_1e21_V_per_m2": 2.74, "asymmetry": 0.04, "isotope": "2H", "quadrupole_coupling_size_MHz": 0.19, "highest_NQR_line_MHz": 0.144}, "H5": {"Vzz_1e21_V_per_m2": 2.67, "asymmetry": 0.04, "isotope": "2H", "quadrupole_coupling_size_MHz": 0.185, "highest_NQR_line_MHz": 0.14}, "H6": {"Vzz_1e21_V_per_m2": 2.78, "asymmetry": 0.02, "isotope": "2H", "quadrupole_coupling_size_MHz": 0.192, "highest_NQR_line_MHz": 0.145}, "H7": {"Vzz_1e21_V_per_m2": 2.77, "asymmetry": 0.03, "isotope": "2H", "quadrupole_coupling_size_MHz": 0.192, "highest_NQR_line_MHz": 0.145}, "H8": {"Vzz_1e21_V_per_m2": 2.41, "asymmetry": 0.05, "isotope": "2H", "quadrupole_coupling_size_MHz": 0.166, "highest_NQR_line_MHz": 0.127}, "H9": {"Vzz_1e21_V_per_m2": 2.63, "asymmetry": 0.06, "isotope": "2H", "quadrupole_coupling_size_MHz": 0.182, "highest_NQR_line_MHz": 0.139}, "H10": {"Vzz_1e21_V_per_m2": 2.68, "asymmetry": 0.07, "isotope": "2H", "quadrupole_coupling_size_MHz": 0.185, "highest_NQR_line_MHz": 0.142}, "H11": {"Vzz_1e21_V_per_m2": 2.58, "asymmetry": 0.08, "isotope": "2H", "quadrupole_coupling_size_MHz": 0.178, "highest_NQR_line_MHz": 0.137}, "H12": {"Vzz_1e21_V_per_m2": 3.45, "asymmetry": 0.17, "isotope": "2H", "quadrupole_coupling_size_MHz": 0.238, "highest_NQR_line_MHz": 0.189}, "H13": {"Vzz_1e21_V_per_m2": 3.23, "asymmetry": 0.18, "isotope": "2H", "quadrupole_coupling_size_MHz": 0.223, "highest_NQR_line_MHz": 0.177}, "H14": {"Vzz_1e21_V_per_m2": 2.69, "asymmetry": 0.04, "isotope": "2H", "quadrupole_coupling_size_MHz": 0.186, "highest_NQR_line_MHz": 0.141}, "H15": {"Vzz_1e21_V_per_m2": 2.63, "asymmetry": 0.04, "isotope": "2H", "quadrupole_coupling_size_MHz": 0.182, "highest_NQR_line_MHz": 0.138}, "H16": {"Vzz_1e21_V_per_m2": 2.65, "asymmetry": 0.07, "isotope": "2H", "quadrupole_coupling_size_MHz": 0.183, "highest_NQR_line_MHz": 0.141}, "H17": {"Vzz_1e21_V_per_m2": 2.7, "asymmetry": 0.07, "isotope": "2H", "quadrupole_coupling_size_MHz": 0.186, "highest_NQR_line_MHz": 0.143}, "H18": {"Vzz_1e21_V_per_m2": 2.83, "asymmetry": 0.08, "isotope": "2H", "quadrupole_coupling_size_MHz": 0.196, "highest_NQR_line_MHz": 0.151}, "H19": {"Vzz_1e21_V_per_m2": 2.88, "asymmetry": 0.08, "isotope": "2H", "quadrupole_coupling_size_MHz": 0.199, "highest_NQR_line_MHz": 0.153}, "H20": {"Vzz_1e21_V_per_m2": 2.82, "asymmetry": 0.04, "isotope": "2H", "quadrupole_coupling_size_MHz": 0.195, "highest_NQR_line_MHz": 0.148}, "H21": {"Vzz_1e21_V_per_m2": 2.79, "asymmetry": 0.04, "isotope": "2H", "quadrupole_coupling_size_MHz": 0.193, "highest_NQR_line_MHz": 0.146}, "H22": {"Vzz_1e21_V_per_m2": 2.77, "asymmetry": 0.02, "isotope": "2H", "quadrupole_coupling_size_MHz": 0.192, "highest_NQR_line_MHz": 0.145}, "O1": {"Vzz_1e21_V_per_m2": 12.6, "asymmetry": 0.17, "isotope": "17O", "quadrupole_coupling_size_MHz": 7.78, "highest_NQR_line_MHz": 2.32}, "O2": {"Vzz_1e21_V_per_m2": 12.6, "asymmetry": 0.1, "isotope": "17O", "quadrupole_coupling_size_MHz": 7.83, "highest_NQR_line_MHz": 2.34}, "O3": {"Vzz_1e21_V_per_m2": 12.2, "asymmetry": 0.09, "isotope": "17O", "quadrupole_coupling_size_MHz": 7.55, "highest_NQR_line_MHz": 2.26}, "N1": {"Vzz_1e21_V_per_m2": -2.13, "asymmetry": 0.93, "Vzz_axis": "along c", "isotope": "14N", "quadrupole_coupling_size_MHz": 1.05, "highest_NQR_line_MHz": 1.03}, "N2": {"Vzz_1e21_V_per_m2": -7.72, "asymmetry": 0.35, "Vzz_axis": "at 77° to the line to its nearest atom, an H", "isotope": "14N", "quadrupole_coupling_size_MHz": 3.82, "highest_NQR_line_MHz": 3.2}, "S": {"Vzz_1e21_V_per_m2": -1.69, "asymmetry": 0.58, "isotope": "33S", "quadrupole_coupling_size_MHz": 2.83, "highest_NQR_line_MHz": 1.49}}}, "structure": {"cell": {"a": 9.583, "b": 6.387, "c": 14.152, "beta": 128.5}, "sites": [["C", "2a", 0, 0.0423, 0], ["C", "2a", 0.0566, 0.3996, 0.0705], ["C", "2a", 0.1148, 0.1933, 0.0857], ["C", "2a", 0.2123, 0.3189, 0.4139], ["C", "2a", 0.2579, 0.4535, 0.9127], ["C", "2a", 0.4573, 0.4141, 0.9964], ["C", "2a", 0.6826, 0.1235, 0.0877], ["C", "2a", 0.6968, 0.1128, 0.5888], ["C", "2a", 0.7698, 0.3045, 0.882], ["C", "2a", 0.83, 0.0957, 0.9001], ["C", "2a", 0.8874, 0.1901, 0.679], ["C", "2a", 0.886, 0.4545, 0.97], ["H", "2a", 0.0454, 0.1181, 0.5124], ["H", "2a", 0.0679, 0.2974, 0.3557], ["H", "2a", 0.1456, 0.5168, 0.1374], ["H", "2a", 0.2035, 0.4063, 0.8214], ["H", "2a", 0.196, 0.3533, 0.9402], ["H", "2a", 0.2647, 0.2159, 0.381], ["H", "2a", 0.2669, 0.269, 0.5049], ["H", "2a", 0.4317, 0.1268, 0.9178], ["H", "2a", 0.4309, 0.1166, 0.0368], ["H", "2a", 0.5216, 0.489, 0.9633], ["H", "2a", 0.5202, 0.4681, 0.0882], ["H", "2a", 0.5186, 0.2383, 0.734], ["H", "2a", 0.5478, 0.4909, 0.783], ["H", "2a", 0.6154, 0.1793, 0.6113], ["H", "2a", 0.639, 0.1661, 0.4976], ["H", "2a", 0.7505, 0.2001, 0.0575], ["H", "2a", 0.7366, 0.1847, 0.1767], ["H", "2a", 0.7398, 0.0216, 0.3341], ["H", "2a", 0.8396, 0.3855, 0.4584], ["H", "2a", 0.8908, 0.3611, 0.6798], ["H", "2a", 0.946, 0.1382, 0.7703], ["H", "2a", 0.9725, 0.1338, 0.6577], ["O", "2a", 0.3162, 0.0638, 0.7645], ["O", "2a", 0.4197, 0.0526, 0.1555], ["O", "2a", 0.4186, 0.297, 0.2879], ["N", "2a", 0.491, 0.1847, 1.0039], ["N", "2a", 0.6044, 0.3586, 0.7804], ["S", "2a", 0.3325, 0.1169, 0.2077]], "relaxed_in": "r²SCAN+rVV10", "starting_structure": "a measured one from the Crystallography Open Database"}, "ground_state": {"method": "r²SCAN+rVV10", "program": "dft", "energy_above_hull_meV_per_atom": 112, "magnetic_order": "none"}, "notes_on_the_results": {"notes": ["By Löwdin's projections, N1's p orbital along the axis of Vzz holds 1.40 electrons, and the two across it 1.28 each on average; N2's p orbital along the axis of Vzz holds 1.69 electrons, and the two across it 1.28 each on average. These counts move charge from anions to cations, so they compare only between sites with like neighbours, and to about 0.03 electron. In our tests such counts followed large changes of a gradient, but not always those of about 10%.", "Where the asymmetry is near 1, Vzz's sign and axis say little.", "The remaining notes are on the crystal's structure and ground state.", "Its volume ends 7% smaller and its cell's a ends 7% shorter than in the measured structure from which it began. The calculation leaves out thermal and zero-point expansion."]}, "run_times": {"this_property": ["r²SCAN+rVV10 single point with electric field gradients (80 atoms, 60 k-points): 22 s on 16 vCPUs (AMD EPYC).", "r²SCAN+rVV10 single point (80 atoms, 60 k-points): 71 s on 16 vCPUs (Intel Xeon).", "Together these used 25 vCPU-minutes."]}}